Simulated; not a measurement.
{"material": "amorphous Ta₇₈Bi₂₂ oxide", "family": "optical oxide films and glasses", "design": {"base": "Ta", "second": "Bi", "second_percent": 22, "third": null, "third_percent": 0, "fourth": null, "fourth_percent": 0}, "nominal_atomic_percent": {"Bi": 6.71, "O": 69.51, "Ta": 23.78}, "method": "One cell of this glass, which learned potentials quenched from the melt and DFT then relaxed. One cell's values scatter about the glass's. Springs kept the hot anions from pairing. So fast a quench leaves more disorder than a real glass has, and the composition may really crystallise or unmix. VASP then calculated the cells in r²SCAN+rVV10 at one k-point, without spin. A cell counts as relaxed if no force is over 0.15 eV/Å. A learned potential proposes how the ions follow a strain or a field, and directions in which it slides are pinned. That can leave one cell's modulus a fifth too high. The moduli are Voigt's averages, an upper bound. Neighbours are counted within 1.32 times the cation's usual distance to its three nearest anions, and their means are over the cations. The mean bond length averages each kind of bond's median. The formation energy is from the elements' crystals and molecules, whose runs had their own cutoff and k-meshes, with no correction. The electrons' responses are plain r²SCAN's. ε∞ and the Born charges are from our DFT code, by perturbation theory on a 3×3×3 mesh, and the ions' part of κ from its r²SCAN+rVV10 forces at one k-point. For the charges and the ions' part, our DFT code first relaxed each cell's atoms and volume again, in r²SCAN+rVV10. ε∞, the other values and any relaxed structure shown are of the cells as VASP had relaxed them. The spectrum is VASP's, of independent electrons on a 2×2×2 mesh, with the empty bands raised by HSE06's shift. Tauc's line is fitted where α is 30,000 to 200,000 per cm, and no gap is given where it ends well below the cells' lowest transitions. The index is at 633 nm, from our DFT code's ε∞, with that spectrum's dispersion.", "check_against_measurements": {"summary": "Against measurements on dense films and bulk glasses of oxides and oxynitrides, this method's mean error, and its root-mean-square error in a change, were: density 1% low and 5% (45 cases); Young's modulus 18% low and 21% (29 cases); index 1% high and 3% (34 cases); dielectric constant κ 3% low and 37% (76 cases); Tauc gap 13% low and 23% (31 cases, and 1 with no value). Over amorphous materials of all sorts, they were 1% high and 2% for 50 bond lengths, and 1% high and 13% for 53 coordination numbers. No formation energy or thermal conductivity was compared. Those cases had ε∞, the Born charges and the forces from VASP, so the index and κ with our DFT code's haven't been compared with measurements.", "properties": {"density": {"bar": "met", "least_change_taken_as_resolved": "12%"}, "Young's modulus": {"bar": "missed, with an error in a change of 21% (23% among films), against a bar of 11% and 64% for predicting no change", "least_change_taken_as_resolved": "26%"}, "refractive index": {"bar": "missed, with an error in a change of 4.1% among films, against a bar of 3.5% and 19% for predicting no change", "least_change_taken_as_resolved": "7%"}, "dielectric constant κ": {"bar": "missed, with an error in a change of 37% (45% among films), against a bar of 15% and 90% for predicting no change", "least_change_taken_as_resolved": "57%"}, "Tauc gap": {"bar": "missed, with an error in a change of 23%, against a bar of 9% and 39% for predicting no change", "least_change_taken_as_resolved": "26%"}, "mean bond length": {"bar": "missed, with an error in a change of 2.7% among films, against a bar of 2% and 22% for predicting no change", "least_change_taken_as_resolved": "4%"}, "mean coordination number": {"bar": "missed, with an error in a change of 13% (15% among films), against a bar of 10% and 69% for predicting no change", "least_change_taken_as_resolved": "17%"}}}, "atoms_in_the_cell": {"Bi": 6, "O": 69, "Ta": 24}, "density_g_per_cm3": 8.004, "youngs_modulus_gpa": 88.853, "mean_coordination": 5.833, "mean_bond_length_angstrom": 2.05, "formation_energy_ev_per_atom": -2.773, "static_dielectric_constant": 24.72, "refractive_index": 2.185, "tauc_gap_ev": 4.189, "bulk_modulus_gpa": 67.671, "shear_modulus_gpa": 34.677, "electronic_dielectric_constant": 4.556, "hse06_gap_between_levels_at_gamma_ev": 4.27, "failures": [], "structure_from_the_learned_potential": {"cubic_cell_side_angstrom": 11.336, "positions_angstrom": {"Bi": [[6.211, 2.75, 1.419], [7.372, 3.109, 9.349], [9.545, 8.335, 11.23], [6.828, 1.265, 4.951], [5.453, 7.72, 9.894], [2.136, 6.023, 5.646]], "O": [[10.529, 9.536, 6.775], [0.595, 4.551, 9.703], [9.048, 1.995, 7.821], [9.289, 0.481, 5.393], [3.626, 6.617, 4.315], [10.435, 5.929, 5.492], [8.103, 9.266, 5.974], [4.305, 1.208, 0.384], [10.081, 3.727, 0.591], [9.616, 8.184, 4.212], [3.202, 2.299, 5.304], [2.976, 3.335, 10.37], [4.485, 9.222, 4.334], [7.226, 10.479, 3.957], [5.826, 7.678, 6.275], [5.663, 2.233, 6.42], [2.434, 11.018, 5.097], [4.062, 8.609, 8.678], [1.465, 6.347, 0.447], [9.056, 5.812, 3.377], [1.46, 4.323, 4.553], [0.465, 1.825, 9.682], [7.263, 4.644, 1.752], [7.831, 5.255, 6.89], [2.996, 9.436, 11.219], [9.307, 3.296, 5.294], [5.09, 1.283, 3.699], [8.073, 1.979, 2.651], [6.728, 1.152, 9.217], [6.602, 8.18, 3.51], [1.024, 7.358, 4.415], [7.94, 2.259, 0.031], [5.578, 6.051, 8.421], [5.826, 10.943, 6.05], [6.978, 9.499, 8.409], [2.238, 2.115, 2.821], [1.543, 10.829, 9.33], [9.089, 10.697, 9.123], [4.077, 3.646, 1.679], [11.275, 7.936, 1.885], [2.713, 8.123, 2.115], [6.924, 5.65, 4.613], [11.219, 10.308, 4.331], [0.218, 3.186, 7.162], [1.335, 7.944, 9.876], [3.373, 10.983, 2.403], [9.025, 10.055, 2.495], [10.227, 0.703, 0.493], [10.717, 2.494, 2.939], [1.791, 9.111, 7.107], [1.753, 0.858, 0.582], [5.312, 6.349, 2.262], [9.234, 7.928, 8.953], [5.22, 8.918, 1.467], [2.926, 4.442, 8.109], [5.344, 10.374, 10.409], [5.741, 3.922, 10.755], [5.329, 3.541, 8.371], [0.303, 0.651, 6.676], [6.151, 11.15, 1.6], [2.798, 1.965, 7.934], [4.039, 6.26, 10.478], [7.741, 9.878, 0.077], [1.317, 3.645, 1.043], [4.541, 4.804, 6.076], [10.048, 6.265, 11.137], [0.298, 9.719, 0.126], [7.855, 7.644, 1.413], [0.065, 5.29, 2.453]], "Ta": [[4.349, 10.614, 0.822], [9.384, 2.162, 1.343], [8.968, 9.339, 7.838], [0.836, 10.386, 5.96], [7.178, 6.24, 2.617], [1.535, 8.21, 0.615], [6.021, 5.859, 6.54], [0.489, 0.239, 10.827], [0.842, 3.596, 2.954], [10.85, 6.954, 3.456], [2.974, 2.544, 0.789], [1.388, 3.095, 8.614], [8.854, 5.109, 5.227], [10.136, 1.935, 6.444], [4.308, 4.594, 9.655], [6.146, 9.331, 5.274], [4.315, 7.783, 3.046], [7.083, 10.769, 9.787], [3.288, 0.928, 3.932], [7.153, 9.612, 2.037], [2.295, 9.167, 8.93], [4.059, 2.99, 6.857], [0.065, 5.061, 0.072], [9.294, 10.035, 4.411]]}}, "structure_relaxed_by_dft": {"cubic_cell_side_angstrom": 11.161, "positions_angstrom": {"Bi": [[6.264, 2.503, 1.443], [7.314, 3.566, 9.055], [9.377, 7.805, 0.014], [6.824, 1.416, 4.811], [5.476, 8.497, 9.463], [1.955, 6.007, 5.531]], "O": [[10.141, 9.449, 6.386], [0.272, 4.134, 9.772], [8.974, 2.085, 7.915], [9.044, 0.592, 5.443], [3.243, 6.294, 3.884], [10.19, 6.003, 5.657], [7.638, 9.391, 6.07], [4.345, 1.361, 0.451], [9.927, 2.949, 0.908], [9.138, 8.112, 4.126], [3.292, 2.325, 5.242], [2.971, 3.48, 10.28], [4.001, 8.802, 4.42], [7.057, 10.299, 3.974], [5.689, 7.61, 6.208], [5.707, 2.148, 6.582], [2.264, 11.021, 4.845], [4.325, 9.291, 7.844], [0.824, 6.188, 0.213], [8.802, 5.632, 3.521], [1.276, 4.159, 4.621], [0.879, 1.542, 9.749], [7.117, 4.504, 1.9], [7.566, 5.261, 7.054], [3.452, 9.088, 10.399], [9.109, 3.331, 5.383], [5.236, 1.918, 3.359], [7.97, 1.929, 2.81], [6.708, 1.591, 9.395], [6.208, 8.14, 3.537], [0.847, 7.297, 4.221], [8.252, 1.042, 0.288], [4.886, 6.427, 8.328], [5.006, 11.063, 5.155], [6.991, 9.886, 8.481], [2.396, 2.075, 2.765], [1.389, 10.386, 8.712], [9.249, 10.623, 9.183], [4.279, 3.801, 1.602], [10.522, 7.751, 1.843], [2.629, 7.978, 1.646], [6.685, 5.595, 4.726], [10.932, 10.196, 4.085], [0.343, 3.111, 7.215], [1.963, 7.413, 8.983], [3.686, 10.833, 2.499], [8.857, 10.495, 2.536], [10.738, 0.198, 0.757], [10.723, 1.97, 3.267], [1.783, 8.778, 6.476], [2.338, 11.147, 0.324], [5.148, 6.283, 2.135], [8.843, 7.767, 8.582], [5.143, 8.872, 1.377], [2.87, 4.41, 8.038], [5.553, 10.575, 10.344], [5.72, 4.336, 10.448], [5.442, 4.093, 8.01], [0.259, 0.622, 6.551], [6.094, 11.081, 1.607], [2.968, 1.906, 7.956], [3.579, 6.299, 10.692], [7.732, 9.576, 0.18], [1.323, 3.589, 1.154], [4.283, 4.816, 5.893], [9.289, 5.613, 11.138], [0.683, 8.962, 10.826], [7.714, 7.504, 1.614], [11.02, 5.007, 2.487]], "Ta": [[4.239, 10.527, 0.651], [9.449, 1.258, 1.797], [8.749, 9.353, 7.777], [0.765, 10.241, 5.651], [6.925, 6.078, 2.728], [2.028, 7.533, 11.026], [5.709, 5.771, 6.64], [0.787, 10.932, 10.561], [0.81, 3.329, 3.051], [10.443, 6.807, 3.386], [3.085, 2.706, 0.913], [1.498, 3.012, 8.715], [8.631, 5.139, 5.402], [10.038, 2.001, 6.497], [4.19, 4.942, 9.554], [5.732, 9.212, 5.128], [4.031, 7.631, 2.874], [7.474, 11.15, 10.014], [3.636, 0.866, 3.977], [7.013, 9.517, 2.017], [2.501, 9.002, 8.212], [4.065, 2.961, 6.811], [10.791, 4.571, 0.322], [9.028, 9.933, 4.558]]}}, "run_times": ["r²SCAN response to a field in our DFT code, 8 runs (98 to 99 atoms): 42 to 51 s each on one H100.", "r²SCAN+rVV10 relaxation in our DFT code, 4 runs (98 to 99 atoms): 74 to 156 s each on 8 vCPUs (AMD EPYC, Intel Xeon).", "r²SCAN+rVV10 force constants in our DFT code, along moves proposed by the learned potential PET-MAD-S 1.6, 4 runs (98 to 99 atoms): 173 to 258 s each on 8 vCPUs (AMD EPYC, Intel Xeon)."]}